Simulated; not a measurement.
{"formula": "WMo3S8", "space_group": "P-6m2", "property": "pair of antisites", "of": {"defect": "Mo and W on each other's sites", "charge": 0}, "method": {"name": "r²SCAN+rVV10 supercell, relaxed in a fixed cell", "program": "dft", "known_error": "It wasn't checked against measurement; in seven tests a larger cell changed it by up to 0.34 eV, and may change it by more where the two atoms aren't neighbours or leave their sites."}, "notes": ["Two nearby atoms of unlike elements, from among Mo and W, were exchanged in a supercell of 108 atoms that repeats every 9.5 Å, and all atoms were relaxed in the fixed cell.", "Only the neutral defect was calculated, though in a crystal with a gap a charged one may cost less.", "An element's sites are numbered in the order in which the structure lists them.", "The values leave out spin–orbit coupling."], "caution": "The crystal's structure or ground state is in some doubt; see the notes after the results.", "values": {"energy_to_exchange_two_nearby_atoms_eV": -0.04}, "structure": {"cell": {"a": 3.172, "c": 24.897}, "sites": [["W", "1a", 0, 0, 0], ["Mo", "1b", 0, 0, 0.5], ["Mo", "2h", "1/3", "2/3", 0.2503], ["S", "2g", 0, 0, 0.1878], ["S", "2g", 0, 0, 0.3128], ["S", "2h", "1/3", "2/3", 0.0627], ["S", "2h", "1/3", "2/3", 0.4375]], "relaxed_in": "r²SCAN+rVV10", "starting_structure": "a calculated one from the Alexandria database"}, "ground_state": {"method": "r²SCAN+rVV10", "program": "dft", "energy_above_hull_meV_per_atom": 0, "magnetic_order": "none"}, "notes_on_the_results": {"notes": ["The cheapest pair is Mo2–W (6.49 Å), whose exchange takes −0.04 eV. Since that is below zero, the crystal is lower with some atoms exchanged than in this order.", "The mean distance to the atoms that were nearest to each site goes from 2.40 to 2.40 Å with W on Mo2's site (6 S) and from 2.41 to 2.41 Å with Mo on W's site (6 S).", "The crystal's gap in r²SCAN+rVV10 is 1.00 eV, and the swap leaves no level deep in it, and no free electrons or holes.", "A learned potential (PET-OMat) gave DFT its first guesses, and found no other low minimum by pushing the atoms around this pair, leaving aside any in which it goes back. Also relaxed: Mo2–W (7.23 Å), at the same energy.", "The remaining notes are on the crystal's structure and ground state.", "The crystal's relaxation began in space group P3m1 with 12 atoms in the primitive cell, and ended within 0.03 Å of the higher symmetry of space group P-6m2.", "At its size, the gap in r²SCAN+rVV10 is typically 20 to 40% too narrow, by our tests, and can be under half the real one."]}, "run_times": {"this_property": ["The learned potential PET-OMat, relaxations of a supercell with an antisite pair (108 atoms, 2 defect positions): 25 s on 16 vCPUs (AMD EPYC).", "r²SCAN+rVV10 relaxation in a fixed cell, 3 runs (108 atoms, 4 k-points, 4 steps): 30 to 33 s each on 16 vCPUs (AMD EPYC), summing to 96 s.", "r²SCAN+rVV10 single point, 6 runs (108 atoms): from 40 s (4 k-points, spin-polarised) to 85 s (18 k-points) on 16 vCPUs (AMD EPYC), summing to 5.9 min.", "r²SCAN+rVV10 single point (12 atoms, 162 k-points): 14 s on 4 vCPUs (AMD EPYC).", "Together these used 2.1 vCPU-hours.", "Its runs, timed or not, include those on the perfect crystal."]}}